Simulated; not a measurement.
{"what": "the N 1s and Si 2p XPS lines at a defect", "defect": "a dangling bond on N, backed by two Si", "place": "4.4 Å into the amorphous Si₃N₄ from interface 2, Si₃N₄ under SiO₂", "stack": "SiO₂ on Si₃N₄", "series": ["XPS lines: the dangling bonds of one stack, in a stack of SiO₂ on Si₃N₄"], "model": "The clean cell has 264 atoms and is 11.3 × 11.3 Å in the plane. It repeats 14 Å of amorphous Si₃N₄ and 12 Å of amorphous SiO₂, with no vacuum. The two glasses are one small, fully bonded network, of about 2.8 g/cm³ in the nitride and 2.3 in the oxide. 7% of the nitride's atoms are H, which its band edges and permittivity leave out. The cell is one of 48 networks that were annealed by switching bonds under a model of springs, with 11 H atoms on chosen sorts of site. The learned potential PET-MAD relaxed the lowest, and r²SCAN chose among eight for a low energy, a clean gap and a usual density. The cell was aged until 47 anneals and pushes with PET-MAD proposed nothing that r²SCAN put 0.01 eV lower. r²SCAN then relaxed its atoms and its period. A real interface has many local structures, and this is only one.", "method": "XPS binding energies by ΔSCF in VASP 6.6.1, with plane waves to 420 eV and PAW potentials, in the screened hybrid HSE06, the meta-GGA r²SCAN and the GGA PBEsol, each self-consistent. A binding energy is the total energy with one core electron taken from one atom, less the ground state's, with the atoms held. The valence electrons relax about the hole. The hole is spherical and has no spin, and the other core electrons are frozen, so there are no multiplets, spin–orbit splittings, satellites or widths. The structures were relaxed beforehand in our DFT code's HSE06. The runs have the one k-point (¼, ¼, ¼). The electron leaves the cell, and the hole's periodic images are removed by this study's own solution of Komsa and Pasquarello's model, with the layers' calculated optical permittivities. That leaves a lone hole at its nearest interface, with the thick layer on each side going on for ever, and with any layer of under 8.5 Å between them as it is. No layer has free carriers. The defect has the lowest form that a search found near its site, from starts that were built by rule or proposed by learned potentials. It's named as it was built, and its bonds show what it became. Only a few of the added and near atoms have a hole. Most near ones were picked for a bond to an added atom or for the largest change of their potential in our DFT code, so they aren't typical. Each charge has the spin that a search for lower electronic states found in our DFT code, and keeps it with the hole. Of the charges that stayed at the defect, those given are up to three that HSE06 has lowest as the Fermi level crosses the gap of amorphous Si₃N₄, with the one at its top, and the neutral one of a bare O vacancy. None under −4 was tried, and those over +4 only for some impurities and added protons. The defect's own images are removed by that model too, with static permittivities, and its cell is lined up with the clean stack at the far atoms. The PAW files are H, N, O and Si_GW. VASP's warning from BRMIX comes once, as a charged cell's run starts from neutral atoms' densities, and is harmless there. Where mixing didn't settle, a run went on by direct minimisation, and any error from FEXCP is that first try's.", "known_errors": "Against measurements, this study's HSE06 values (r²SCAN's at metals) were off on average by 0.32 eV (28.4%) in 55 shifts of atoms at interfaces or defects (with the right sign in 50 of the 51 of 0.3 eV or more), 0.33 eV (12.1%) in 16 shifts between layers (with the right sign in 16 of the 16 of 0.3 eV or more) and 0.42 eV (42% of a typical shift of 1 eV) in 38 lines counted from another element's or from a metal's Fermi level. Our marks are 25% with nine right signs in ten for each of the first two groups, and 0.5 eV for the third. By those, the first misses. Without GeO₂'s values, whose miss led us to change Ge's PAW file, the first group was 0.29 eV (26.6%) off, and the first misses. 49 more measured values have no calculated one. A measured peak's assignment to a bonding is itself often inferred, and some were measured on another shell, as Ga's and Ge's 3d. Of the shifts in the first two groups, Si's 36 were 0.20 eV (10.8%) off. As a test of the frozen core, HSE06's shifts between gas molecules were set against all-electron ΔSCF in PySCF: N 1s was, on average over 5 shifts, 0.07 eV (2%) off; Si 2p was, on average over 5 shifts, 0.26 eV (12%) too large. In r²SCAN, a cell of twice the area moved six shifts in three clean stacks by up to 0.04 eV (4% of a shift of 1 eV), and a 4 × 4 mesh of k-points by up to 0.01. A shift between two layers includes this model's interface dipole. Its error can only be judged from the band offsets, which have the functional's own error too. In our DFT code's HSE06 its barrier for holes from amorphous Si₃N₄ into amorphous SiO₂, as a mean over its interfaces, is 0.28 eV (11%) under one laboratory's measurement. Over this study's defects the size checks average 0.02, 0.03 and 0.07 eV at charges 0, ±1 and ±2 (about 9, 3 and 6% of the initial-state changes), though far-reaching forms have none. At ±3 and ±4, where few have one, the correction for the defect's images averages 0.4 eV (25%). No higher charge has one, so those are the least sure. ", "notes": ["With the defect in charge +1, some of its carriers may lie in one of the stack's own traps, and not on the defect.", "In a cell of twice the area, charge +1 didn't stay at the defect or gave no result, so it may be bound only by the small cell.", "An unpaired electron splits the lines of the atoms that it lies on, and the values are of the mean.", "No value is given where it wasn't run, as r²SCAN's hole had drawn electrons into an empty level. That is so in HSE06 for N76 in charge +1 and N76 in charge 0.", "No value is given where the hole pulls an empty level under the filled ones, and draws electrons into it, which sudden photoemission need not do. That is so in r²SCAN and PBEsol for N76 in charge +1, Si98 in charge +1, N76 in charge 0 and Si98 in charge 0."], "conventions": "A shift is positive where the binding energy is higher, and counts from a layer's mean line in the clean stack: N 1s and Si 2p from that of the amorphous Si₃N₄. A mean line is that of the layer's regular inner atoms, with their mean initial state and the mean screening of up to three of them. A shift's initial-state part is that of the core's Kohn–Sham level in the ground state, and its final-state part is the rest, which comes from how the hole is screened. Each binding energy is calculated as a difference from the same line in a gas, and put on an absolute scale by the measured N 1s at 405.56 eV in NH₃ (as given in Huang, J. Chem. Theory Comput., 20, 7990, 2024) and Si 2p at 107.3 eV in SiH₄ (as given in Ozaki, arXiv:1607.05544, 2016). A shift uses no measured value. The valence edge of amorphous Si₃N₄ is its bulk's, at the layer's middle in the clean stack, in each functional's own bands, and a crystal's includes spin–orbit coupling. Its distance from this cell's last filled level is our DFT code's, with r²SCAN's for PBEsol. A measurement from the Fermi level is higher by that level's height over the edge. An IAO charge is an atom's charge in our DFT code's intrinsic atomic orbitals, in HSE06, without the hole. Atoms keep their numbers in the clean stack. A depth counts from the plane that divides two layers, which an interface's own atoms can lie on either side of. Both interfaces are Si₃N₄ under SiO₂. Added atoms follow the last. A change is an atom's binding energy with the defect, less its own in the clean stack. Places in Å count from the defect's centre, with z across the layers. A size check is what a cell of twice the area, relaxed again, would add to a line's initial-state part, going by the potential at that atom in our DFT code's HSE06. The values don't include it.", "mean_lines_of_the_clean_stack": [{"line": "Si 2p", "layer": "amorphous Si₃N₄", "inner_atoms": 32, "of_which_a_hole_counts_in_the_mean": 3, "shift_eV": "the zero", "Si 2p binding energy from the valence edge of amorphous Si₃N₄, eV": {"HSE06": 100.42, "r²SCAN": 100.98, "PBEsol": 101.09}, "standard_deviation_of_their_initial_state_shifts_in_PBEsol_eV": 0.3, "slope_of_the_layer's_initial_state_shifts_along_z_in_PBEsol_eV_per_nm": 0.0, "part of the line that is screening by the other layers, in the continuum model, eV": 0.04}, {"line": "N 1s", "layer": "amorphous Si₃N₄", "inner_atoms": 42, "of_which_a_hole_counts_in_the_mean": 3, "shift_eV": "the zero", "N 1s binding energy from the valence edge of amorphous Si₃N₄, eV": {"HSE06": 395.91, "r²SCAN": 396.47, "PBEsol": 396.85}, "standard_deviation_of_their_initial_state_shifts_in_PBEsol_eV": 0.38, "slope_of_the_layer's_initial_state_shifts_along_z_in_PBEsol_eV_per_nm": 0.0, "part of the line that is screening by the other layers, in the continuum model, eV": 0.05}, {"line": "Si 2p", "layer": "amorphous SiO₂", "inner_atoms": 17, "of_which_a_hole_counts_in_the_mean": 3, "shift_eV": {"HSE06": 1.57, "r²SCAN": 1.61, "PBEsol": 1.51}, "Si 2p binding energy from the valence edge of amorphous Si₃N₄, eV": {"HSE06": 101.99, "r²SCAN": 102.59, "PBEsol": 102.6}, "standard_deviation_of_their_initial_state_shifts_in_PBEsol_eV": 0.21, "slope_of_the_layer's_initial_state_shifts_along_z_in_PBEsol_eV_per_nm": 0.02, "part of the line that is screening by the other layers, in the continuum model, eV": -0.1}], "the_same_atoms_in_the_clean_stack": [{"atom": "N76", "place": "4.4 Å into the amorphous Si₃N₄ from interface 2", "bonds_angstrom": {"H77": 1.007, "Si129": 1.66, "Si98": 1.713}, "bond_angles_degrees": [113, 122, 123], "iao_charge": -1.02, "N 1s shift, eV": {"HSE06": 0.3, "r²SCAN": 0.34, "PBEsol": 0.27}, "parts_of_PBEsol's_shift_eV": {"initial_state": -0.13, "final_state": 0.4}}, {"atom": "Si98", "place": "3.8 Å into the amorphous Si₃N₄ from interface 2", "bonds_angstrom": {"N76": 1.713, "N13": 1.739, "N66": 1.741, "N71": 1.803}, "iao_charge": 1.51, "Si 2p shift, eV": {"HSE06": 0.39, "r²SCAN": 0.4, "PBEsol": 0.39}, "parts_of_PBEsol's_shift_eV": {"initial_state": 0.3, "final_state": 0.09}}], "with_the_defect": [{"charge": "+1", "net_spin_moment_mu_B": 2, "hirshfeld_spins_in_dft's_HSE06": {"N1": 0.43, "N76": 0.66, "N84": 0.27}, "place": "4.5 Å into the amorphous Si₃N₄ from interface 2", "atoms_with_a_hole": [{"atom": "N76", "which": "0.0 Å from the defect's centre", "place": "4.5 Å into the amorphous Si₃N₄ from interface 2", "bonds_angstrom": {"Si129": 1.688, "Si98": 1.729}, "bond_angles_degrees": [118], "iao_charge": -0.79}, {"atom": "Si98", "which": "1.7 Å from the defect's centre", "place": "3.8 Å into the amorphous Si₃N₄ from interface 2", "bonds_angstrom": {"N76": 1.729, "N66": 1.741, "N13": 1.743, "N71": 1.797}, "iao_charge": 1.48, "Si 2p shift, eV": {"HSE06": 0.45}, "change_eV": {"HSE06": 0.05}}], "near_atoms_angstrom": {"N76": [0.0, 0.0, 0.0], "Si129": [-0.15, -1.12, 1.25], "Si98": [1.58, 0.31, -0.64], "N71": [1.54, -0.51, -2.23], "N66": [1.74, 2.05, -0.71], "N38": [-0.96, 2.53, -0.77], "N63": [0.31, -0.51, 2.76], "N53": [1.2, -2.31, 1.18], "N13": [2.84, -0.25, 0.43], "N3": [-1.14, -0.55, -2.6], "Si152": [-1.38, 2.47, 0.91], "Si97": [0.21, -1.59, -2.6], "N74": [-2.39, 1.25, 1.47], "N60": [-1.51, -2.02, 1.78], "H75": [-3.01, 0.96, 0.71], "N80": [0.57, -2.92, -1.6], "Si158": [0.56, 3.24, -1.03]}, "PBEsol's initial-state changes of the near atoms' lines, with no hole, eV": {"N76 1s": 0.43, "Si129 2p": 0.28, "Si98 2p": 0.07, "N71 1s": 0.31, "N66 1s": 0.3, "N38 1s": 0.31, "N63 1s": 0.87, "N53 1s": 0.48, "N13 1s": 0.3, "N3 1s": 0.38, "Si152 2p": 0.73, "Si97 2p": 0.29, "N74 1s": 0.4, "N60 1s": 0.47, "N80 1s": 0.49, "Si158 2p": 0.31}}, {"charge": "0", "net_spin_moment_mu_B": 1, "hirshfeld_spins_in_dft's_HSE06": {"N76": 0.66}, "place": "4.4 Å into the amorphous Si₃N₄ from interface 2", "atoms_with_a_hole": [{"atom": "N76", "which": "0.0 Å from the defect's centre", "place": "4.4 Å into the amorphous Si₃N₄ from interface 2", "bonds_angstrom": {"Si129": 1.675, "Si98": 1.726}, "bond_angles_degrees": [121], "iao_charge": -0.79, "size_check_eV": 0.01}, {"atom": "Si98", "which": "1.7 Å from the defect's centre", "place": "3.8 Å into the amorphous Si₃N₄ from interface 2", "bonds_angstrom": {"N76": 1.726, "N66": 1.733, "N13": 1.748, "N71": 1.805}, "iao_charge": 1.49, "Si 2p shift, eV": {"HSE06": 0.18}, "change_eV": {"HSE06": -0.21}, "size_check_eV": 0.01}], "near_atoms_angstrom": {"N76": [0.0, 0.0, 0.0], "Si129": [-0.2, -0.9, 1.4], "Si98": [1.57, 0.45, -0.55], "N71": [1.55, -0.37, -2.16], "N53": [1.17, -2.11, 1.26], "N38": [-0.92, 2.58, -0.63], "N66": [1.75, 2.18, -0.62], "N13": [2.83, -0.1, 0.52], "N3": [-1.17, -0.41, -2.61], "Si97": [0.2, -1.42, -2.52], "N63": [0.29, -0.37, 2.93], "N60": [-1.53, -1.86, 1.9], "N74": [-2.33, 1.41, 1.59], "N80": [0.56, -2.77, -1.53], "Si152": [-1.38, 2.74, 1.08], "H75": [-2.94, 1.13, 0.81], "Si136": [2.75, -1.82, 0.71]}, "PBEsol's initial-state changes of the near atoms' lines, with no hole, eV": {"N76 1s": 0.01, "Si129 2p": -0.11, "Si98 2p": -0.27, "N71 1s": -0.16, "N53 1s": 0.32, "N38 1s": 0.04, "N66 1s": -0.08, "N13 1s": -0.13, "N3 1s": -0.26, "Si97 2p": -0.12, "N63 1s": 0.21, "N60 1s": 0.0, "N74 1s": 0.05, "N80 1s": 0.08, "Si152 2p": 0.0, "Si136 2p": 0.02}}, {"charge": "−1", "net_spin_moment_mu_B": 0, "place": "4.4 Å into the amorphous Si₃N₄ from interface 2", "atoms_with_a_hole": [{"atom": "N76", "which": "0.0 Å from the defect's centre", "place": "4.4 Å into the amorphous Si₃N₄ from interface 2", "bonds_angstrom": {"Si129": 1.612, "Si98": 1.643}, "bond_angles_degrees": [117], "iao_charge": -1.17, "N 1s shift, eV": {"HSE06": -2.62, "r²SCAN": -2.58, "PBEsol": -2.43}, "parts_of_PBEsol's_shift_eV": {"initial_state": -2.35, "final_state": -0.08}, "change_eV": {"HSE06": -2.92, "r²SCAN": -2.92, "PBEsol": -2.7}, "parts_of_PBEsol's_change_eV": {"initial_state": -2.22, "final_state": -0.48}, "size_check_eV": -0.01}, {"atom": "Si98", "which": "1.6 Å from the defect's centre", "place": "3.9 Å into the amorphous Si₃N₄ from interface 2", "bonds_angstrom": {"N76": 1.643, "N66": 1.765, "N13": 1.783, "N71": 1.843}, "iao_charge": 1.46, "Si 2p shift, eV": {"HSE06": -0.99, "r²SCAN": -0.97, "PBEsol": -0.91}, "parts_of_PBEsol's_shift_eV": {"initial_state": -0.94, "final_state": 0.03}, "change_eV": {"HSE06": -1.38, "r²SCAN": -1.37, "PBEsol": -1.29}, "parts_of_PBEsol's_change_eV": {"initial_state": -1.24, "final_state": -0.05}, "size_check_eV": -0.01}], "near_atoms_angstrom": {"N76": [0.0, 0.0, 0.0], "Si129": [-0.11, -0.95, 1.3], "Si98": [1.51, 0.39, -0.52], "N71": [1.59, -0.41, -2.18], "N38": [-0.9, 2.61, -0.7], "N53": [1.24, -2.23, 1.27], "N66": [1.79, 2.13, -0.67], "Si97": [0.23, -1.45, -2.48], "N3": [-1.15, -0.45, -2.62], "N13": [2.86, -0.15, 0.51], "N63": [0.33, -0.45, 2.89], "N60": [-1.46, -1.92, 1.86], "N74": [-2.34, 1.42, 1.56], "Si152": [-1.33, 2.67, 1.02], "H75": [-2.96, 1.13, 0.79], "N80": [0.6, -2.83, -1.55], "Si136": [2.79, -1.86, 0.7]}, "PBEsol's initial-state changes of the near atoms' lines, with no hole, eV": {"N76 1s": -2.22, "Si129 2p": -1.12, "Si98 2p": -1.24, "N71 1s": -0.77, "N38 1s": -0.8, "N53 1s": -0.71, "N66 1s": -0.68, "Si97 2p": -0.62, "N3 1s": -0.71, "N13 1s": -0.7, "N63 1s": -0.56, "N60 1s": -0.62, "N74 1s": -0.68, "Si152 2p": -0.51, "N80 1s": -0.55, "Si136 2p": -0.61}}], "agreement_of_the_functionals_on_the_changes": {"margin": 0.1, "all methods": {"on_each_atom's_sign": {"agree": 2, "disagree": 0}, "on_each_pair's_order": {"agree": 1, "disagree": 0}}, "r²SCAN against HSE06": {"on_each_atom's_sign": {"agree": 2, "disagree": 0}, "on_each_pair's_order": {"agree": 1, "disagree": 0}, "mean_difference": 0.005, "mean_absolute_difference_as_percent_of_the_mean_size": 0.2, "mean_absolute_difference_in_changes_between_atoms_as_percent_of_their_mean_size": 0.6}, "PBEsol against HSE06": {"on_each_atom's_sign": {"agree": 2, "disagree": 0}, "on_each_pair's_order": {"agree": 1, "disagree": 0}, "mean_difference": 0.155, "mean_absolute_difference_as_percent_of_the_mean_size": 7.2, "mean_absolute_difference_in_changes_between_atoms_as_percent_of_their_mean_size": 8.4}}, "median minutes for one hole on 32 CPUs, with each functional starting from the last one's orbitals": {"PBEsol": 3.6, "r²SCAN": 4.1, "HSE06": 16.6}, "run_times": ["single points of the ground state in VASP, in PBEsol, then r²SCAN, then HSE06, 4 runs (263 to 264 atoms): 1,776 to 3,335 s each on 32 vCPUs (AMD EPYC, Intel Xeon).", "single points with a core hole in VASP, in PBEsol, then r²SCAN, then HSE06, 15 runs (263 to 264 atoms): 1,031 to 6,077 s each on 32 vCPUs (AMD EPYC, Intel Xeon).", "single points with a core hole in VASP, in PBEsol, then r²SCAN, 2 runs (263 atoms): 1,310 to 1,370 s each on 32 vCPUs (AMD EPYC)."]}